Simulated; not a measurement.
{"formula": "CrGeWO6", "space_group": "P4_2nm", "property": "magnetic ordering temperature, exchange couplings and magnons", "method": {"name": "r²SCAN+U (U = 1 eV on Cr and 3 eV on W) fit to collinear orders' energies, with a classical Monte Carlo", "program": "The DFT code and UppASD 6.0.2", "known_error": "On oxides and fluorides with a U it was mostly too low, and came within a quarter of the measured ordering temperature for 7 of 9 in our first test but only 1 of 11 in a second, where it gave 0.1 to 2 times the measured one, and it was far too high for a ferromagnetic iodide."}, "notes": ["The couplings are from the energies of collinear orders, with the relaxed crystal held. 21 runs were made, in cells of up to 36 atoms. The k-meshes have 24 to 75 points.", "The magnons are from linear spin-wave theory without anisotropy.", "The Curie–Weiss temperature is much rougher than an ordering temperature, and can have the wrong sign where couplings compete.", "A coupling's neighbours are the number of such pairs that an atom of its first site has, on average.", "With a U the couplings and magnons may still be too strong. Classical spins order too low, which can hide that in the temperature.", "The values leave out spin–orbit coupling.", "The remaining notes are on the crystal's structure and ground state.", "The gap in r²SCAN+U may be too narrow, but a U on Mo or W can also open a gap in a crystal that is really a metal.", "The magnetic orders were compared without spin–orbit coupling, which is strong on W, and can change which is lowest.", "r²SCAN+U can choose the wrong magnetic order, or give one to a crystal that really has none."], "structure": {"cell": {"a": 4.509, "c": 9.015}, "sites": [["Cr", "2a", 0, 0, 0], ["Ge", "2a", 0, 0, 0.3355], ["W", "2a", 0, 0, 0.6686], ["O", "4c", 0.1912, 0.1912, 0.4971], ["O", "4c", 0.1955, 0.1955, 0.1752], ["O", "4c", 0.204, 0.204, 0.8361]], "relaxed_in": "r²SCAN+U (U = 1 eV on Cr and 3 eV on W)", "starting_structure": "a calculated one from the Alexandria database"}, "values": {"neel_temperature_K": 85, "mean_field_temperature_K": 151, "curie_weiss_temperature_K": -22, "model_keeps_the_order": true, "magnon_bandwidth_meV": 89, "fastest_magnon_speed_km_per_s": 10, "slowest_magnon_speed_km_per_s": 5.1, "mean_spins_with_what_they_induce_μB": {"Cr": 3.0, "W": 1.0}, "chief_couplings": [{"pair": "Cr–W", "distance_Å": 2.99, "neighbours": 1, "spins": "opposed", "J_meV": -20.0}, {"pair": "Cr–W", "distance_Å": 3.53, "neighbours": 2, "spins": "parallel", "J_meV": 6.6}, {"pair": "Cr–W", "distance_Å": 3.53, "neighbours": 2, "spins": "parallel", "J_meV": 0.8}, {"pair": "Cr–W", "distance_Å": 5.41, "neighbours": 4, "spins": "opposed", "J_meV": 0.09}, {"pair": "Cr–W", "distance_Å": 6.03, "neighbours": 1, "spins": "opposed", "J_meV": -0.8}, {"pair": "Cr–Cr", "distance_Å": 4.51, "neighbours": 4, "spins": "parallel", "J_meV": -0.17}, {"pair": "Cr–Cr", "distance_Å": 5.52, "neighbours": 4, "spins": "opposed", "J_meV": -0.26}, {"pair": "Cr–Cr", "distance_Å": 5.52, "neighbours": 4, "spins": "opposed", "J_meV": 0.18}, {"pair": "Cr–Cr", "distance_Å": 6.38, "neighbours": 2, "spins": "parallel", "J_meV": -0.32}, {"pair": "W–W", "distance_Å": 5.52, "neighbours": 4, "spins": "opposed", "J_meV": -2.3}, {"pair": "W–W", "distance_Å": 6.38, "neighbours": 2, "spins": "parallel", "J_meV": -0.7}]}, "ground_state": {"method": "r²SCAN+U", "program": "dft", "energy_above_hull_meV_per_atom": 0, "magnetic_order": "antiferromagnetic"}, "notes_on_the_results": {"notes": ["They are fitted to E = −Σ J e·e over pairs of unit vectors, so a positive J favours parallel spins. There are 14 couplings, out to 7.0 Å, which take in those of longer bonds. Of the couplings, 3 are too small to tell from none, and taken as none. The fit has no separate term for 3 bonds within that reach, the shortest at 6.38 Å, so their couplings are either missing or taken in by others. The fit misses the energies by 0.11 meV per spin, where those energies span 38 meV per spin.", "All of one atom's couplings add up to: Cr +34.2, W +43.1 meV. In such a sum each counts as positive where it favours this order. In the model, parallel spins lie 25 meV per spin above this order, with the structure held.", "In the model this order is stable against every small turn, so no spiral, canting or other order lies lower.", "With the same couplings, quantum spins that all had one S would have mean-field and Curie–Weiss temperatures (S + 1)/S times as large as these classical ones. But the model's moments differ in size, and if the real spins do too, no such factor holds."]}, "run_times": {"this_property": ["r²SCAN+U single point, 14 runs (spin-polarised): from 19 s (18 atoms, 75 k-points) to 48 s (36 atoms, 24 k-points) on 4 vCPUs (AMD EPYC), summing to 7.5 min.", "r²SCAN+U single point, 7 runs (36 atoms, spin-polarised): from 13 s to 23 s (both of those: 24 k-points) on 16 vCPUs (AMD EPYC), summing to 1.9 min.", "UppASD, classical Heisenberg Monte Carlo temperature scan with the model's ground state and spin waves (4 spins and 40 couplings per cell, supercells of some thousands of spins): 32 s on 16 vCPUs (AMD EPYC).", "Together these used 69 vCPU-minutes."]}}